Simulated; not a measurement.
{"formula": "Ca3Mg2Cu2Sb4", "space_group": "P-3m1", "property": "lattice thermal conductivity", "of": {"temperature_K": 300}, "method": {"name": "the phonons' Boltzmann equation with three-phonon, four-phonon and isotope scattering, and wave-like tunnelling between branches, on forces from r²SCAN+rVV10", "program": "The DFT code, phono3py 4.13 and FourPhonon 1.3, with our own scripts for the force constants", "known_error": "In our test of r²SCAN near 300 K on 44 crystals that are bonded in three dimensions, it lay typically 13% above single crystals' measured values and 50% above polycrystals', and one in ten was off by a factor of 2."}, "notes": ["The crystal is taken as perfectly ordered, and any mixing of its elements on one kind of site, as in a solid solution, would usually lower the conductivity, and greatly if their masses differ widely.", "The conductivity is a mean over directions, for the perfect lattice as it is at 0 K, whether or not that survives to this temperature.", "The force constants were fitted to the forces in 92 randomly displaced supercells, with Born charges found by perturbation theory with r²SCAN.", "The strongest bonds set the cubic forces' share, which says little of a loosely held atom.", "The carriers' medians are weighted by the heat that each mode carries, and that of the free path needn't be the product of the other two. These medians follow whichever modes still carry the heat, so more scattering can raise them.", "The carriers' speed along a direction is only its part that way, and the figures that name no direction are of the mean.", "Branches are counted from the lowest at each wavevector.", "The phonons' mesh has 845 wavevectors, and a listed mode's share of the heat is that of all its equivalent wavevectors together. The modes nearest Γ also stand for the longer waves that the mesh misses, so their shares, and those of the lowest frequencies, depend on the mesh.", "Tunnelling between branches is in the conductivity, and is left out of the shares of the heat and of the medians.", "An element's sites are numbered in the order in which the structure lists them.", "Wavevectors q are in the reciprocal axes of the conventional cell.", "The values leave out spin–orbit coupling.", "The remaining notes are on the crystal's structure and ground state.", "With spin–orbit coupling a gap in r²SCAN+rVV10 is usually too narrow, so it needn't be nearer the real one than the gap without."], "caution": "The crystal's structure or ground state is in some doubt; see the notes after the results.", "structure": {"cell": {"a": 4.508, "c": 15.697}, "sites": [["Ca", "1a", 0, 0, 0], ["Ca", "2c", 0, 0, 0.2564], ["Mg", "2d", "1/3", "2/3", 0.4381], ["Cu", "2d", "1/3", "2/3", 0.8702], ["Sb", "2d", "1/3", "2/3", 0.1278], ["Sb", "2d", "1/3", "2/3", 0.6244]], "relaxed_in": "r²SCAN+rVV10", "starting_structure": "a calculated one from the Alexandria database"}, "values": {"conductivity_W_per_m_K": 3.1, "conductivity_by_axis_W_per_m_K": {"a": 3.8, "b": 3.8, "c": 1.6}, "isotopically_pure_conductivity_W_per_m_K": 3.1, "conductivity_in_100_nm_grains_W_per_m_K": 2.2, "conductivity_by_axis_within_one_100_nm_grain_W_per_m_K": {"a": 2.7, "b": 2.7, "c": 1.1}, "frequency_below_which_heat_is_carried_in_100_nm_grains_cm-1": {"50%": 62, "90%": 115}, "percent_of_heat_by_the_lowest_three_branches_in_100_nm_grains": 40, "lattice_thermal_diffusivity_mm2_per_s": 2.0, "isochoric_heat_capacity_MJ_per_m3_K": 1.57, "heat_carriers": {"median_free_path_nm": 23, "median_speed_km_per_s": 2.3, "median_lifetime_ps": 11, "percent_of_heat_capacity_that_carries_half_the_heat": 1.3}, "heat_carriers_along_the_best_direction": {"median_speed_km_per_s": 1.7, "median_lifetime_ps": 9.7, "percent_of_heat_capacity_that_carries_half_the_heat": 1.0}, "heat_carriers_along_the_worst_direction": {"median_speed_km_per_s": 1.7, "median_lifetime_ps": 14, "percent_of_heat_capacity_that_carries_half_the_heat": 0.34}, "frequency_below_which_heat_is_carried_cm-1": {"50%": 53, "90%": 105}, "percent_of_heat_by_frequency_cm-1": {"0 to 20": 9, "20 to 40": 31, "40 to 60": 19, "60 to 80": 16, "80 to 100": 12, "100 to 120": 7, "120 to 140": 1, "140 to 160": 1, "over 160": 5}, "percent_of_heat_by_branch": {"1": 12, "2": 17, "3": 23, "4": 7, "5": 7, "6": 3, "7 to 33": 30}, "modes_that_carry_the_most_heat": [{"branch": 3, "at": "q = (1/13, 0, 0)", "equivalent_wavevectors": 6, "frequency_cm-1": 32, "speed_km_per_s": 4.8, "lifetime_ps": 49, "percent_of_heat": 8.3}, {"branch": 3, "at": "q = (0, 1/13, 1/5)", "equivalent_wavevectors": 6, "frequency_cm-1": 36, "speed_km_per_s": 4.5, "lifetime_ps": 30, "percent_of_heat": 3.6}, {"branch": 2, "at": "q = (1/13, 0, 0)", "equivalent_wavevectors": 6, "frequency_cm-1": 18, "speed_km_per_s": 2.6, "lifetime_ps": 68, "percent_of_heat": 3.6}, {"branch": 3, "at": "q = (1/13, 0, 1/5)", "equivalent_wavevectors": 6, "frequency_cm-1": 37, "speed_km_per_s": 4.6, "lifetime_ps": 20, "percent_of_heat": 2.5}, {"branch": 3, "at": "q = (0, 0, 1/5)", "equivalent_wavevectors": 2, "frequency_cm-1": 16, "speed_km_per_s": 3.8, "lifetime_ps": 100, "percent_of_heat": 2.3}, {"branch": 2, "at": "q = (1/13, 0, 1/5)", "equivalent_wavevectors": 6, "frequency_cm-1": 20, "speed_km_per_s": 2.5, "lifetime_ps": 58, "percent_of_heat": 2.1}, {"branch": 5, "at": "q = (1/13, 1/13, 1/5)", "equivalent_wavevectors": 12, "frequency_cm-1": 56, "speed_km_per_s": 3.8, "lifetime_ps": 15, "percent_of_heat": 2.0}, {"branch": 1, "at": "q = (1/13, 0, 1/5)", "equivalent_wavevectors": 6, "frequency_cm-1": 20, "speed_km_per_s": 2.4, "lifetime_ps": 46, "percent_of_heat": 1.5}], "heat_capacity_weighted_anharmonic_linewidth_percent_of_frequency": 1.6, "cubic_forces_at_classical_thermal_displacements_percent_of_harmonic": 21, "four_phonon_percent_of_heat_carrying_phonons_scattering": 9, "tunnelling_percent_of_conductivity": 4}, "ground_state": {"method": "r²SCAN+rVV10", "program": "dft", "energy_above_hull_meV_per_atom": 13, "magnetic_order": "none"}, "notes_on_the_results": {"notes": ["The conductivity would be 10% higher without four-phonon scattering, and 1% lower in the relaxation-time approximation.", "Our own correction for the longest sound waves, which phono3py's mesh samples poorly, gives 12% of the conductivity.", "The grains' walls are taken to scatter every phonon. The conductivity in grains includes 0.13 W/(m K) of tunnelling, which was calculated again with the walls' scattering added to the modes' widths. The values by axis within one grain include tunnelling.", "Tunnelling isn't calculated again for the mean values without four-phonon scattering and with one isotope of each element, but is held at 0.13 W/(m K).", "By the fitted force constants, the lowest optical mode at Γ is 51 cm⁻¹, moving the atoms mostly perpendicular to c, with 60% of its kinetic energy on Sb (42% on Sb1 and 18% on Sb2), 26% on Cu and 12% on Ca (12% on Ca2); and the lowest mode of the waves that double the cell, at A, is 28 cm⁻¹, moving the atoms mostly perpendicular to c, with 56% of its kinetic energy on Sb (50% on Sb1), 27% on Cu and 16% on Ca. Under 40 cm⁻¹ the fit can be off by tens of cm⁻¹, and can hide a weak instability. A mode can be low because its atoms are heavy, so these shares needn't show which atom is held most loosely.", "A separate calculation of its harmonic spectrum, by frozen waves, found no imaginary mode at its own wavevectors.", "The remaining notes are on the crystal's structure and ground state.", "In r²SCAN+rVV10, a gap as narrow as this crystal's is often half the real one, or less."]}, "run_times": {"this_property": ["Drawing of randomly displaced supercells: 1 s on 4 vCPUs (AMD EPYC).", "r²SCAN+rVV10 single point, 96 runs: from 18 s (33 atoms, 24 k-points) to 63 s (55 atoms, 24 k-points) on 16 vCPUs (AMD EPYC), summing to 61 min.", "r²SCAN DFPT permittivity and Born charges with their ground state (11 atoms, 98 k-points, 300-point k-mesh for the density and further k-points of its own for the field's response): 1.9 min on 16 vCPUs (AMD EPYC).", "phono3py and FourPhonon, phonon Boltzmann transport with three-phonon scattering and randomly sampled four-phonon processes, after a fit of force constants to given forces (11 atoms, 845 three-phonon q-points): 5.5 min on 16 vCPUs (AMD EPYC).", "Together these used 18 vCPU-hours."]}}